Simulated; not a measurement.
{"material": "amorphous Ta₀.₆Hf₀.₄O₂.₃ on Ge₇Sn", "family": "amorphous insulators on silicon, germanium and other cubic channels", "design": {"channel": "Ge7Sn", "host": "Ta", "guest": "Hf", "share": 0.4, "nitrogen": 0}, "what": "one periodic stack of amorphous Ta₀.₆Hf₀.₄O₂.₃ and Ge₇Sn(001), with two interfaces", "formula": "Hf16Sn12Ta24Ge76O108", "method": "A stack is periodic, with two abrupt interfaces on Ge₇Sn(001), and has no native oxide, interlayer, hydrogen or fixed charge. The insulator has just enough extra anions to take the electrons of the faces' cut bonds. The channel is an unstrained, ordered cell of eight atoms, and not a random alloy. The insulator was melted and quenched between the faces by the learned potential PET-MAD, with every mass set to 25 u, under restraints that keep the channel whole, its back bonds free of anions, the anions apart and the film unpolarised. Then r²SCAN relaxed it for up to about eight steps at one k-point, with the channel's inner planes held, and lined up the two sides by the potentials at their atoms. The insulator's edges are medians over 6 cells of the glass alone, which PET-MAD quenched and r²SCAN relaxed. They are from PBE0 with 1/ε∞ of exact exchange, in one snapshot of PET-MAD's zero-point and 300 K vibrations. The channel's edges are HSE06's at r²SCAN's lattice, with the valence edge raised as spin–orbit coupling raises r²SCAN's. The code is our DFT code, but for the channel's lattice and spin–orbit shift and the glass's ε∞, which are VASP's.", "check_against_measurements": {"summary": "This method failed its check, against internal photoemission from one group on 12 channels and photoemission from seven groups on silicon. Between channels, a change in the insulator's conduction edge over the channel's valence edge was 0.68 eV off (root mean square), where 0.5 was allowed and predicting no change gives 0.70. A change of insulator was 0.69 eV off for electrons, against 0.64, and 0.87 for holes, against 0.92. Without silica, both were about twice as far off as predicting no change. Against internal photoemission, the conduction edges of insulators other than silica lay 0.5 eV too low on silicon, on average, and 0.5 eV too high on germanium. Barriers for holes were 0.7 eV too high on average, and Al₂O₃'s and HfO₂'s on silicon 0.9 to 2.3 eV too high. Nine of the alloy channels weren't compared, SiGe among them. The channel's gap, which the barrier for electrons subtracts, is unchecked, as are the density, the permittivity and the bonds.", "properties": {}}, "caveats": ["The potential feels no long-range field, and it sets where the ions near the interface end up, and so the interface's dipole. Melting eight pairs again in r²SCAN moved their mean barriers by up to 0.7 eV, and the standard errors leave that out.", "A stack has a gap if r²SCAN gives it over 0.3 eV at its one k-point. The others are averaged in, and the mean is unsound if they are the majority.", "By our own rule, a cell is partly crystallised if its cations' strongest Bragg peak is over half a perfect crystal's. Glassy ones have 0.15 to 0.4 of it, and some lie between.", "The hybrid's gaps of these glasses can miss those of real films by about 2 eV either way. Silica's is 9.9 eV against a measured 8.9 (Afanas'ev and Stesmans, 2000)."], "caution": "Some of these results are doubtful; see the notes after them.", "this_stack": {"electron_barrier_ev": 2.691, "hole_barrier_ev": 2.917, "r2scan_gap_at_one_k_point_ev": 0.406}, "mean_of_all_stacks": {"electron_barrier_ev": 2.218, "hole_barrier_ev": 3.394, "percent_with_a_gap": 80.0}, "partly_crystallised": false, "strongest_bragg_peak_of_the_cations": 0.202, "mean_atom_of_the_channel_faces": {"bonds_to_insulator_anions": 2.0, "bonds_to_insulator_cations": 0.0, "bonds_along_the_face": 0.0, "share_with_under_four_bonds": 0.062}, "largest_force_left_ev_angstrom": 0.052, "quench_ps": 13.8, "structure_from_learned_potential": {"lattice_angstrom": [[11.592, 0.0, 0.0], [0.0, 11.592, 0.0], [0.0, 0.0, 33.103]], "sites_fractional": [["Ge", 0.976, 0.9773, 0.4412], ["Ge", 0.256, 0.2777, 0.4436], ["Ge", 0.0025, 0.5178, 0.4415], ["Ge", 0.2213, 0.7213, 0.4393], ["Ge", 0.5197, 0.0522, 0.4548], ["Ge", 0.7162, 0.249, 0.4386], ["Ge", 0.4843, 0.4671, 0.4633], ["Ge", 0.7577, 0.7886, 0.4328], ["Ge", 0.1231, 0.3835, 0.397], ["Sn", 0.368, 0.1204, 0.3993], ["Ge", 0.1151, 0.8677, 0.3968], ["Sn", 0.3974, 0.6112, 0.4017], ["Ge", 0.5968, 0.3825, 0.3964], ["Sn", 0.8752, 0.1372, 0.3974], ["Ge", 0.6112, 0.8985, 0.3934], ["Sn", 0.8644, 0.6266, 0.3927], ["Ge", 0.0079, 0.2587, 0.3514], ["Ge", 0.2411, 0.9894, 0.3528], ["Ge", 0.0007, 0.7522, 0.3491], ["Ge", 0.2517, 0.5024, 0.3526], ["Ge", 0.4972, 0.2478, 0.3508], ["Ge", 0.75, 0.0023, 0.3502], ["Ge", 0.5047, 0.7554, 0.3517], ["Ge", 0.7357, 0.4884, 0.3512], ["Ge", 0.125, 0.125, 0.3079], ["Ge", 0.375, 0.375, 0.3079], ["Ge", 0.125, 0.625, 0.3079], ["Ge", 0.375, 0.875, 0.3079], ["Ge", 0.625, 0.125, 0.3079], ["Ge", 0.875, 0.375, 0.3079], ["Ge", 0.625, 0.625, 0.3079], ["Ge", 0.875, 0.875, 0.3079], ["Ge", 0.0041, 0.9959, 0.2655], ["Ge", 0.2459, 0.2541, 0.2655], ["Ge", 0.0041, 0.4959, 0.2655], ["Ge", 0.2459, 0.7541, 0.2655], ["Ge", 0.5041, 0.9959, 0.2655], ["Ge", 0.7459, 0.2541, 0.2655], ["Ge", 0.5041, 0.4959, 0.2655], ["Ge", 0.7459, 0.7541, 0.2655], ["Ge", 0.125, 0.375, 0.2203], ["Sn", 0.375, 0.125, 0.2203], ["Ge", 0.125, 0.875, 0.2203], ["Sn", 0.375, 0.625, 0.2203], ["Ge", 0.625, 0.375, 0.2203], ["Sn", 0.875, 0.125, 0.2203], ["Ge", 0.625, 0.875, 0.2203], ["Sn", 0.875, 0.625, 0.2203], ["Ge", 0.0041, 0.2541, 0.1751], ["Ge", 0.2459, 0.9959, 0.1751], ["Ge", 0.0041, 0.7541, 0.1751], ["Ge", 0.2459, 0.4959, 0.1751], ["Ge", 0.5041, 0.2541, 0.1751], ["Ge", 0.7459, 0.9959, 0.1751], ["Ge", 0.5041, 0.7541, 0.1751], ["Ge", 0.7459, 0.4959, 0.1751], ["Ge", 0.125, 0.125, 0.1328], ["Ge", 0.375, 0.375, 0.1328], ["Ge", 0.125, 0.625, 0.1328], ["Ge", 0.375, 0.875, 0.1328], ["Ge", 0.625, 0.125, 0.1328], ["Ge", 0.875, 0.375, 0.1328], ["Ge", 0.625, 0.625, 0.1328], ["Ge", 0.875, 0.875, 0.1328], ["Ge", 0.9978, 0.0061, 0.0888], ["Ge", 0.252, 0.2554, 0.0874], ["Ge", 0.0067, 0.4908, 0.0897], ["Ge", 0.2474, 0.7558, 0.0919], ["Ge", 0.5108, 0.9932, 0.0885], ["Ge", 0.7463, 0.2608, 0.0884], ["Ge", 0.5059, 0.4956, 0.0897], ["Ge", 0.7488, 0.7498, 0.0901], ["Ge", 0.1279, 0.3805, 0.041], ["Sn", 0.3919, 0.1297, 0.0425], ["Ge", 0.1387, 0.889, 0.0492], ["Sn", 0.3678, 0.6211, 0.0468], ["Ge", 0.644, 0.4016, 0.0428], ["Sn", 0.8595, 0.1273, 0.0377], ["Ge", 0.6387, 0.8709, 0.0431], ["Sn", 0.8794, 0.6207, 0.0448], ["Ge", 0.0317, 0.229, 0.9994], ["Ge", 0.2461, 0.0127, 0.9982], ["Ge", 0.0214, 0.7608, 0.0095], ["Ge", 0.2104, 0.5449, 0.995], ["Ge", 0.5552, 0.2458, 0.0055], ["Ge", 0.8023, 0.9436, 0.9958], ["Ge", 0.4985, 0.7541, 0.0047], ["Ge", 0.7861, 0.4943, 0.9873], ["O", 0.0981, 0.2641, 0.5726], ["O", 0.9229, 0.8526, 0.9833], ["O", 0.4892, 0.3269, 0.5593], ["O", 0.4133, 0.0829, 0.5761], ["Ta", 0.0722, 0.6105, 0.8295], ["Hf", 0.8394, 0.3838, 0.5214], ["O", 0.1096, 0.0899, 0.6294], ["O", 0.6939, 0.7361, 0.4795], ["O", 0.3866, 0.4239, 0.8532], ["O", 0.669, 0.7195, 0.807], ["O", 0.776, 0.3061, 0.6922], ["Ta", 0.0692, 0.1604, 0.5207], ["O", 0.0604, 0.1158, 0.8016], ["Ta", 0.516, 0.1741, 0.5473], ["O", 0.2778, 0.8036, 0.895], ["O", 0.4331, 0.4119, 0.6371], ["Ta", 0.5943, 0.6161, 0.9154], ["O", 0.9259, 0.2553, 0.7653], ["O", 0.1178, 0.6739, 0.9757], ["Hf", 0.4363, 0.3253, 0.9016], ["O", 0.0561, 0.9415, 0.7451], ["O", 0.9895, 0.0234, 0.905], ["O", 0.2611, 0.5296, 0.9451], ["O", 0.0407, 0.4506, 0.7176], ["O", 0.57, 0.6637, 0.9703], ["O", 0.01, 0.3315, 0.6467], ["Ta", 0.7099, 0.2544, 0.853], ["O", 0.5141, 0.6223, 0.8594], ["Hf", 0.7934, 0.0309, 0.5882], ["Hf", 0.4101, 0.91, 0.9213], ["Ta", 0.6526, 0.0529, 0.7703], ["Hf", 0.9425, 0.3149, 0.7065], ["O", 0.9858, 0.5927, 0.6162], ["O", 0.4758, 0.9526, 0.6937], ["O", 0.8412, 0.1571, 0.6327], ["O", 0.7986, 0.6948, 0.5855], ["O", 0.229, 0.5999, 0.8561], ["O", 0.1855, 0.0608, 0.5517], ["O", 0.9076, 0.3691, 0.578], ["O", 0.4295, 0.9348, 0.8578], ["Ta", 0.8728, 0.6395, 0.8921], ["Hf", 0.1987, 0.6655, 0.9122], ["O", 0.275, 0.6397, 0.5644], ["O", 0.8433, 0.7916, 0.9098], ["O", 0.3191, 0.6868, 0.6504], ["O", 0.8737, 0.3812, 0.9722], ["O", 0.2956, 0.2364, 0.912], ["O", 0.5253, 0.2671, 0.9538], ["O", 0.1295, 0.7921, 0.8111], ["O", 0.9528, 0.2592, 0.5043], ["O", 0.3113, 0.1994, 0.6335], ["O", 0.6953, 0.4479, 0.5523], ["O", 0.6441, 0.2821, 0.6183], ["Ta", 0.6661, 0.5451, 0.8122], ["Ta", 0.6467, 0.844, 0.5187], ["O", 0.5762, 0.7791, 0.5624], ["Hf", 0.1522, 0.6663, 0.5267], ["Ta", 0.2584, 0.0646, 0.6008], ["Hf", 0.5319, 0.801, 0.8405], ["O", 0.679, 0.1557, 0.9944], ["O", 0.94, 0.1049, 0.5658], ["O", 0.6351, 0.7898, 0.6545], ["Ta", 0.8549, 0.9555, 0.8917], ["Hf", 0.7886, 0.8344, 0.789], ["Ta", 0.9759, 0.0836, 0.7559], ["O", 0.1605, 0.3285, 0.7763], ["Hf", 0.1576, 0.1313, 0.9106], ["O", 0.6846, 0.1839, 0.8009], ["O", 0.0787, 0.5132, 0.5439], ["O", 0.5154, 0.4813, 0.9209], ["O", 0.6384, 0.9346, 0.8103], ["O", 0.6586, 0.1042, 0.4427], ["Ta", 0.219, 0.8105, 0.661], ["Ta", 0.5959, 0.4268, 0.5951], ["O", 0.9078, 0.6468, 0.8348], ["O", 0.721, 0.3013, 0.4878], ["O", 0.2941, 0.5361, 0.7771], ["O", 0.0551, 0.4557, 0.8313], ["O", 0.7446, 0.0765, 0.8779], ["O", 0.7682, 0.924, 0.5388], ["Ta", 0.6882, 0.1991, 0.6645], ["O", 0.497, 0.067, 0.7607], ["Ta", 0.9477, 0.7532, 0.5996], ["Hf", 0.0283, 0.2841, 0.8172], ["O", 0.399, 0.8313, 0.9756], ["O", 0.0653, 0.2477, 0.8753], ["Ta", 0.9996, 0.1963, 0.6131], ["O", 0.0889, 0.6076, 0.772], ["Hf", 0.6487, 0.1313, 0.9321], ["O", 0.0325, 0.0311, 0.4868], ["O", 0.3199, 0.1706, 0.7153], ["O", 0.6757, 0.5235, 0.6318], ["Ta", 0.0451, 0.4547, 0.5951], ["Ta", 0.3788, 0.2912, 0.6723], ["Hf", 0.2673, 0.8995, 0.8348], ["O", 0.1564, 0.7386, 0.7104], ["O", 0.9092, 0.4901, 0.4819], ["O", 0.5175, 0.5303, 0.7885], ["O", 0.5425, 0.9387, 0.4909], ["O", 0.8706, 0.8731, 0.4553], ["O", 0.1862, 0.2257, 0.4874], ["O", 0.7658, 0.9902, 0.9461], ["O", 0.477, 0.1579, 0.4928], ["O", 0.2656, 0.9979, 0.945], ["O", 0.7211, 0.6011, 0.8712], ["Ta", 0.1839, 0.453, 0.7448], ["Ta", 0.355, 0.0237, 0.7309], ["O", 0.8695, 0.3007, 0.8473], ["O", 0.0354, 0.2503, 0.9468], ["O", 0.8657, 0.8954, 0.8385], ["O", 0.9133, 0.7621, 0.7556], ["O", 0.8749, 0.8951, 0.6131], ["O", 0.1129, 0.6136, 0.4627], ["O", 0.6844, 0.0851, 0.7113], ["Hf", 0.924, 0.3309, 0.9103], ["O", 0.5483, 0.7865, 0.9027], ["O", 0.662, 0.1195, 0.558], ["O", 0.9455, 0.4984, 0.9062], ["O", 0.0288, 0.7638, 0.5514], ["O", 0.2914, 0.9709, 0.7796], ["O", 0.7527, 0.5747, 0.9413], ["O", 0.1344, 0.1154, 0.9872], ["O", 0.6827, 0.8801, 0.7358], ["O", 0.9991, 0.151, 0.704], ["O", 0.1994, 0.4578, 0.6156], ["O", 0.8319, 0.0135, 0.7693], ["Hf", 0.3378, 0.5573, 0.6116], ["O", 0.3516, 0.3849, 0.4619], ["O", 0.7592, 0.2723, 0.9121], ["O", 0.5036, 0.5727, 0.5882], ["O", 0.6677, 0.03, 0.6386], ["O", 0.2062, 0.0269, 0.8662], ["O", 0.2438, 0.7691, 0.4887], ["Ta", 0.3865, 0.5611, 0.8231], ["Hf", 0.6441, 0.6793, 0.6087], ["O", 0.0764, 0.7974, 0.6362], ["O", 0.7659, 0.505, 0.7757], ["O", 0.2564, 0.9361, 0.6961], ["O", 0.5287, 0.2366, 0.6829], ["O", 0.5596, 0.2168, 0.88], ["O", 0.2783, 0.9139, 0.6176], ["O", 0.0465, 0.6879, 0.8881], ["Ta", 0.6284, 0.9271, 0.6841], ["O", 0.6527, 0.3994, 0.8428], ["Ta", 0.0721, 0.7814, 0.756], ["O", 0.5197, 0.0271, 0.9365], ["O", 0.3847, 0.7447, 0.8162], ["O", 0.2857, 0.3993, 0.7043]]}, "structure_after_r2scan": {"lattice_angstrom": [[11.592, 0.0, 0.0], [0.0, 11.592, 0.0], [0.0, 0.0, 33.103]], "sites_fractional": [["Ge", 0.969, 0.9721, 0.4383], ["Ge", 0.2514, 0.27, 0.4433], ["Ge", 0.0001, 0.5161, 0.4387], ["Ge", 0.2155, 0.7209, 0.4418], ["Ge", 0.5088, 0.0614, 0.4566], ["Ge", 0.7165, 0.2458, 0.4399], ["Ge", 0.4756, 0.4616, 0.4626], ["Ge", 0.7473, 0.7869, 0.4325], ["Ge", 0.1199, 0.3783, 0.3965], ["Sn", 0.3677, 0.1191, 0.3977], ["Ge", 0.1136, 0.8641, 0.3962], ["Sn", 0.3904, 0.6122, 0.4027], ["Ge", 0.5977, 0.3823, 0.3977], ["Sn", 0.8709, 0.1347, 0.3958], ["Ge", 0.6052, 0.8947, 0.3918], ["Sn", 0.8591, 0.6273, 0.3923], ["Ge", 0.0052, 0.256, 0.3505], ["Ge", 0.2394, 0.987, 0.3521], ["Ge", 0.9983, 0.7505, 0.3491], ["Ge", 0.2498, 0.5004, 0.3531], ["Ge", 0.5, 0.2496, 0.3512], ["Ge", 0.7454, 0.9984, 0.3503], ["Ge", 0.5002, 0.7515, 0.3513], ["Ge", 0.7338, 0.4861, 0.3509], ["Ge", 0.125, 0.125, 0.3079], ["Ge", 0.375, 0.375, 0.3079], ["Ge", 0.125, 0.625, 0.3079], ["Ge", 0.375, 0.875, 0.3079], ["Ge", 0.625, 0.125, 0.3079], ["Ge", 0.875, 0.375, 0.3079], ["Ge", 0.625, 0.625, 0.3079], ["Ge", 0.875, 0.875, 0.3079], ["Ge", 0.0041, 0.9959, 0.2655], ["Ge", 0.2459, 0.2541, 0.2655], ["Ge", 0.0041, 0.4959, 0.2655], ["Ge", 0.2459, 0.7541, 0.2655], ["Ge", 0.5041, 0.9959, 0.2655], ["Ge", 0.7459, 0.2541, 0.2655], ["Ge", 0.5041, 0.4959, 0.2655], ["Ge", 0.7459, 0.7541, 0.2655], ["Ge", 0.125, 0.375, 0.2203], ["Sn", 0.375, 0.125, 0.2203], ["Ge", 0.125, 0.875, 0.2203], ["Sn", 0.375, 0.625, 0.2203], ["Ge", 0.625, 0.375, 0.2203], ["Sn", 0.875, 0.125, 0.2203], ["Ge", 0.625, 0.875, 0.2203], ["Sn", 0.875, 0.625, 0.2203], ["Ge", 0.0041, 0.2541, 0.1751], ["Ge", 0.2459, 0.9959, 0.1751], ["Ge", 0.0041, 0.7541, 0.1751], ["Ge", 0.2459, 0.4959, 0.1751], ["Ge", 0.5041, 0.2541, 0.1751], ["Ge", 0.7459, 0.9959, 0.1751], ["Ge", 0.5041, 0.7541, 0.1751], ["Ge", 0.7459, 0.4959, 0.1751], ["Ge", 0.125, 0.125, 0.1328], ["Ge", 0.375, 0.375, 0.1328], ["Ge", 0.125, 0.625, 0.1328], ["Ge", 0.375, 0.875, 0.1328], ["Ge", 0.625, 0.125, 0.1328], ["Ge", 0.875, 0.375, 0.1328], ["Ge", 0.625, 0.625, 0.1328], ["Ge", 0.875, 0.875, 0.1328], ["Ge", 0.0007, 0.0037, 0.0901], ["Ge", 0.2502, 0.2566, 0.088], ["Ge", 0.0045, 0.492, 0.0902], ["Ge", 0.2469, 0.7557, 0.0928], ["Ge", 0.5108, 0.9932, 0.089], ["Ge", 0.7456, 0.2595, 0.0885], ["Ge", 0.5039, 0.4956, 0.0902], ["Ge", 0.7473, 0.7495, 0.0903], ["Ge", 0.1259, 0.3827, 0.0417], ["Sn", 0.3878, 0.1281, 0.0433], ["Ge", 0.1384, 0.8874, 0.0498], ["Sn", 0.3684, 0.6244, 0.0474], ["Ge", 0.6381, 0.398, 0.0431], ["Sn", 0.868, 0.1265, 0.0409], ["Ge", 0.6382, 0.8719, 0.0433], ["Sn", 0.8768, 0.62, 0.0446], ["Ge", 0.0313, 0.2303, 0.0018], ["Ge", 0.2424, 0.0128, 0.9998], ["Ge", 0.0169, 0.7624, 0.0113], ["Ge", 0.2103, 0.5477, 0.997], ["Ge", 0.5462, 0.2451, 0.0065], ["Ge", 0.8004, 0.95, 0.9984], ["Ge", 0.4972, 0.7565, 0.0059], ["Ge", 0.7777, 0.4918, 0.9896], ["O", 0.1108, 0.227, 0.5728], ["O", 0.9212, 0.859, 0.9857], ["O", 0.483, 0.3415, 0.5586], ["O", 0.3687, 0.112, 0.5727], ["Ta", 0.0635, 0.6118, 0.8307], ["Hf", 0.8519, 0.3815, 0.5208], ["O", 0.0738, 0.0895, 0.6312], ["O", 0.6811, 0.7417, 0.4795], ["O", 0.379, 0.4228, 0.8544], ["O", 0.6609, 0.7175, 0.809], ["O", 0.7589, 0.3027, 0.6942], ["Ta", 0.0683, 0.1466, 0.5193], ["O", 0.0488, 0.1157, 0.8043], ["Ta", 0.49, 0.1854, 0.5477], ["O", 0.2687, 0.8004, 0.897], ["O", 0.4064, 0.4147, 0.6388], ["Ta", 0.5867, 0.6131, 0.9167], ["O", 0.9112, 0.2553, 0.7683], ["O", 0.1145, 0.6739, 0.9779], ["Hf", 0.4284, 0.3232, 0.9026], ["O", 0.0475, 0.9427, 0.7473], ["O", 0.9813, 0.0221, 0.907], ["O", 0.2573, 0.5289, 0.947], ["O", 0.0233, 0.4491, 0.7199], ["O", 0.5598, 0.6596, 0.9714], ["O", 0.9914, 0.3356, 0.6479], ["Ta", 0.7001, 0.2531, 0.8548], ["O", 0.5051, 0.6204, 0.8613], ["Hf", 0.7724, 0.0361, 0.5874], ["Hf", 0.4017, 0.908, 0.9225], ["Ta", 0.6421, 0.0504, 0.7726], ["Hf", 0.925, 0.3133, 0.7099], ["O", 0.9546, 0.6037, 0.6243], ["O", 0.4653, 0.9502, 0.6964], ["O", 0.8228, 0.1614, 0.632], ["O", 0.7836, 0.7044, 0.5844], ["O", 0.219, 0.5977, 0.8574], ["O", 0.1538, 0.0253, 0.5507], ["O", 0.9165, 0.3512, 0.5789], ["O", 0.4191, 0.9312, 0.8589], ["Ta", 0.8646, 0.6375, 0.8946], ["Hf", 0.1907, 0.6619, 0.9136], ["O", 0.2606, 0.6184, 0.5603], ["O", 0.8348, 0.7896, 0.9123], ["O", 0.306, 0.6969, 0.6457], ["O", 0.8644, 0.3781, 0.9744], ["O", 0.2869, 0.2358, 0.9134], ["O", 0.5144, 0.2662, 0.9548], ["O", 0.1203, 0.7899, 0.812], ["O", 0.9657, 0.2622, 0.5032], ["O", 0.2788, 0.2058, 0.637], ["O", 0.707, 0.4449, 0.5533], ["O", 0.6337, 0.2909, 0.6196], ["Ta", 0.6578, 0.5436, 0.8135], ["Ta", 0.6293, 0.8487, 0.5184], ["O", 0.561, 0.7844, 0.5626], ["Hf", 0.1324, 0.6598, 0.5271], ["Ta", 0.2165, 0.0784, 0.599], ["Hf", 0.5223, 0.7987, 0.8421], ["O", 0.664, 0.1506, 0.9955], ["O", 0.9146, 0.1127, 0.5636], ["O", 0.6262, 0.7916, 0.6558], ["Ta", 0.8468, 0.9542, 0.894], ["Hf", 0.7804, 0.8326, 0.7912], ["Ta", 0.965, 0.0831, 0.7585], ["O", 0.1472, 0.325, 0.7776], ["Hf", 0.1496, 0.131, 0.9125], ["O", 0.6767, 0.1808, 0.8031], ["O", 0.0402, 0.5195, 0.5502], ["O", 0.5089, 0.4781, 0.9222], ["O", 0.6287, 0.9318, 0.8124], ["O", 0.6501, 0.1062, 0.4446], ["Ta", 0.206, 0.8183, 0.6606], ["Ta", 0.5984, 0.4315, 0.5932], ["O", 0.8994, 0.6471, 0.837], ["O", 0.733, 0.2968, 0.489], ["O", 0.2817, 0.5318, 0.7792], ["O", 0.0445, 0.4569, 0.8316], ["O", 0.7382, 0.0755, 0.8797], ["O", 0.7493, 0.9332, 0.5371], ["Ta", 0.6683, 0.1991, 0.6658], ["O", 0.4868, 0.0659, 0.7633], ["Ta", 0.9322, 0.7626, 0.6006], ["Hf", 0.0171, 0.2836, 0.8197], ["O", 0.3963, 0.8349, 0.9778], ["O", 0.0567, 0.2473, 0.8774], ["Ta", 0.9746, 0.2034, 0.6108], ["O", 0.0785, 0.6081, 0.7727], ["Hf", 0.6404, 0.1294, 0.9341], ["O", 0.0189, 0.0248, 0.4844], ["O", 0.3082, 0.1709, 0.7183], ["O", 0.6705, 0.5311, 0.6309], ["Ta", 0.0206, 0.4699, 0.6044], ["Ta", 0.3568, 0.292, 0.6737], ["Hf", 0.2569, 0.8981, 0.8364], ["O", 0.143, 0.7398, 0.7095], ["O", 0.9065, 0.4877, 0.4787], ["O", 0.5091, 0.5305, 0.7892], ["O", 0.5235, 0.9435, 0.491], ["O", 0.8615, 0.8716, 0.4526], ["O", 0.1911, 0.204, 0.4868], ["O", 0.7585, 0.9889, 0.9484], ["O", 0.4666, 0.1721, 0.492], ["O", 0.2574, 0.9949, 0.9468], ["O", 0.7137, 0.5967, 0.8729], ["Ta", 0.1666, 0.4527, 0.7472], ["Ta", 0.3443, 0.0242, 0.7332], ["O", 0.86, 0.3011, 0.8502], ["O", 0.0264, 0.2478, 0.949], ["O", 0.8561, 0.8929, 0.8408], ["O", 0.9041, 0.7633, 0.7567], ["O", 0.8585, 0.9039, 0.6123], ["O", 0.1085, 0.6079, 0.4628], ["O", 0.6715, 0.0851, 0.7132], ["Hf", 0.9134, 0.3288, 0.9132], ["O", 0.5393, 0.7844, 0.9043], ["O", 0.6269, 0.116, 0.5618], ["O", 0.9372, 0.4957, 0.9085], ["O", 0.0177, 0.7647, 0.5535], ["O", 0.2808, 0.9699, 0.7818], ["O", 0.7455, 0.5745, 0.9437], ["O", 0.1351, 0.1195, 0.9887], ["O", 0.6729, 0.8802, 0.738], ["O", 0.9852, 0.153, 0.7069], ["O", 0.1747, 0.4751, 0.6191], ["O", 0.822, 0.0113, 0.7715], ["Hf", 0.3273, 0.5583, 0.611], ["O", 0.3417, 0.3817, 0.4606], ["O", 0.7474, 0.272, 0.9141], ["O", 0.4954, 0.5733, 0.589], ["O", 0.653, 0.0328, 0.6405], ["O", 0.1977, 0.0247, 0.8684], ["O", 0.2256, 0.7697, 0.4913], ["Ta", 0.3784, 0.559, 0.8239], ["Hf", 0.6311, 0.6866, 0.609], ["O", 0.0612, 0.8045, 0.6368], ["O", 0.7592, 0.5049, 0.7775], ["O", 0.2472, 0.9336, 0.6992], ["O", 0.5103, 0.2329, 0.6812], ["O", 0.5506, 0.215, 0.8808], ["O", 0.256, 0.9347, 0.621], ["O", 0.0374, 0.6848, 0.8904], ["Ta", 0.6175, 0.9279, 0.6865], ["O", 0.6428, 0.3975, 0.8435], ["Ta", 0.0628, 0.7816, 0.7563], ["O", 0.5097, 0.0277, 0.9359], ["O", 0.3763, 0.7409, 0.8173], ["O", 0.2658, 0.3998, 0.706]]}, "definitions": "The barrier for holes is the channel's valence edge less the insulator's, and that for electrons is the insulator's conduction edge less the channel's. By our own rule, the glass's valence edge passes over one filled level for every 20 anions, which in oxides usually puts it 0.2 to 0.7 eV under the highest, and with nitrogen can put it further. Its conduction edge passes over up to as many empty levels that are spread over fewer than ten atoms.", "notes_on_the_results": {"caveats": ["The channel has next to no gap in this calculation, and any that the real one has would lower the barrier for electrons."]}, "run_times": ["r²SCAN and HSE06 on the channel's crystal in our DFT code (8 atoms): 55 s on 16 vCPUs (Intel Xeon).", "melt, quench and vibrations of the glass with PET-MAD, 6 runs (99 atoms): 2,014 to 2,420 s each on 4 vCPUs (AMD EPYC).", "r²SCAN relaxation of the glass in our DFT code, 6 runs (99 atoms): 110 to 450 s each on 16 vCPUs (AMD EPYC, Intel Xeon).", "levels of the glass in our DFT code, once with HSE06 and twice with dielectric-dependent PBE0, 6 runs (99 atoms): 310 to 580 s each on 16 vCPUs (AMD EPYC, Intel Xeon).", "melt and quench of the insulator on the channel with PET-MAD, 10 runs (236 atoms): 723 to 1,510 s each on 16 vCPUs (AMD EPYC).", "r²SCAN relaxation of the stack in our DFT code, 10 runs (236 atoms): 329 to 1,243 s each on 16 vCPUs (Intel Xeon)."]}